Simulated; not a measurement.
{"formula": "V2AsN", "space_group": "P6_3/mmc", "property": "altermagnetism and spin splitting", "method": {"name": "r²SCAN", "program": "dft", "known_error": "Its classing of a given order agreed with a second analysis for all 137 antiferromagnets in our tests, so it is as sure as the calculated order and structure."}, "notes": ["In the calculated order, spins are opposed in all of the V–V pairs at 2.69 Å and in none at 3.11 Å. The real crystal's pattern can be another.", "The remaining notes are on the crystal's structure and ground state.", "r²SCAN can give a metal moments that are too large, or that the real one lacks, and can choose the wrong order."], "values": {"is_altermagnet": false, "largest_spin_moment_within_a_sphere_μB": 1.03}, "structure": {"cell": {"a": 3.108, "c": 11.43}, "sites": [["V", "4f", "1/3", "2/3", 0.5877], ["As", "2c", "1/3", "2/3", 0.25], ["N", "2a", 0, 0, 0]], "relaxed_in": "r²SCAN", "starting_structure": "a calculated one from the Open Quantum Materials Database"}, "ground_state": {"method": "r²SCAN", "program": "dft", "energy_above_hull_meV_per_atom": 145, "magnetic_order": "antiferromagnetic"}, "notes_on_the_results": {"notes": ["It isn't an altermagnet, since an inversion takes one spin's atoms to the other's, which makes the two spins' bands the same at every k-point. None of the orders that were searched is one."]}}